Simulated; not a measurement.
{"formula": "V3Mn4Fe", "space_group": "P4/mmm", "property": "orbital make-up of the electronic states", "method": {"name": "r²SCAN, with Löwdin's projections of the states", "program": "our DFT code", "known_error": "In our tests on 61 crystals, our DFT code and VASP agreed within 0.05 eV on a centre and 1 point on a share nine times in ten, but another choice of orbitals often changes a share by 10 to 60% of itself, and typically moves a centre by 0.1 eV, or by 0.3 for an early metal's d and 0.7 for a metal's p."}, "notes": ["Our DFT code projects the states on free atoms' orbitals, made orthogonal by Löwdin's method, and our own script averages over energy, so counts and shares are approximate.", "A shell's centre is the mean energy of the middle 80% of its filled states, over all its element's atoms, and its marks are the means around their 10% and 90% points. Its count includes its share of the bonds, so a formally empty shell has one too.", "Energies are from the Fermi level, and states are counted down to −12 eV, or −17 for V 3d. A shell may have gaps between its marks, so its centre is a mean and needn't be a level. Weight in a distant band can pull a mark far out, and the centre too.", "Densities of states are of both spins, and are converged to about 5%, except beside narrow peaks and in dips. Those at the Fermi level are averaged over about 0.1 eV, so beside a steep edge they take in its tail.", "The rest of the states lies in shells that aren't named, such as most elements' outer s, or in no orbital, as between the atoms. Most metals' empty p shells aren't projected on, so their neighbours' counts and shares take in part of that weight.", "The remaining notes are on the crystal's structure and ground state.", "r²SCAN puts the magnetic metals Cr, Fe and Co too low in energy beside many of their compounds, so one that has been made can seem unstable, most of all where that element is among its competing phases.", "r²SCAN can give a metal moments that are too large, or that the real one lacks, and can choose the wrong order.", "r²SCAN's large moments on V made several metals' volumes over 5% too large in our tests."], "structure": {"cell": {"a": 2.984, "c": 11.738}, "sites": [["V", "1a", 0, 0, 0], ["V", "2g", 0, 0, 0.254], ["Mn", "2h", 0.5, 0.5, 0.1255], ["Mn", "2h", 0.5, 0.5, 0.3733], ["Fe", "1b", 0, 0, 0.5]], "relaxed_in": "r²SCAN", "starting_structure": "a calculated one from the Alexandria database"}, "values": {"filled_shells": {"V 3d": {"electrons_per_atom": 3.9, "centre_eV": -1.88, "lower_mark_eV": -3.6, "upper_mark_eV": -0.5}, "Mn 3d": {"electrons_per_atom": 5.8, "centre_eV": -2.24, "lower_mark_eV": -3.7, "upper_mark_eV": -0.8}, "Fe 3d": {"electrons_per_atom": 6.7, "centre_eV": -2.61, "lower_mark_eV": -4.3, "upper_mark_eV": -0.6}}, "states_at_the_fermi_level_per_eV_per_atom": 0.67, "mean_states_per_eV_per_atom_in_ranges_from_the_fermi_level": {"−1.5 to 0 eV": 1.23, "−0.3 to 0 eV": 0.7, "0 to 0.3 eV": 0.55, "0 to 1.5 eV": 0.63}, "shares_at_the_fermi_level_percent": {"Mn 3d": 31, "V 3d": 30, "Fe 3d": 21, "the rest": 19}, "states_at_the_fermi_level_per_eV_per_atom_of_its_element": {"V 3d": 0.53, "Mn 3d": 0.41, "Fe 3d": 1.11}}, "ground_state": {"method": "r²SCAN", "program": "our DFT code", "energy_above_hull_meV_per_atom": 60, "magnetic_order": "ferrimagnetic"}, "notes_on_the_results": {"notes": ["Within 1.5 eV of the Fermi level the density of states, per eV and atom and averaged over about 0.1 eV, is highest (1.68) at −1.10 eV. Within 1.5 eV of the Fermi level it is lowest (0.48) at +0.60 eV."]}, "run_times": {"this_property": ["Our DFT code, r²SCAN single point with density of states (8 atoms, 432 k-points, 2,904-point k-mesh for the density of states, spin-polarised): 29 s on 16 vCPUs (AMD EPYC)."]}}